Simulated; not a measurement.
{"formula": "Mg2Ir5GeB2", "space_group": "P4/mbm", "property": "electric field gradients and quadrupole couplings", "method": {"name": "r²SCAN", "program": "dft", "known_error": "These runs use's own PAW data, which differ from the ground state's."}, "notes": ["The gradients are for atoms at rest. Vzz is the tensor's principal value of largest size. A coupling is the size of eQVzz/h, for the isotope's tabulated quadrupole moment Q (Stone, IAEA, INDC(NDS)-0833, 2021). A site's number counts its element's sites in the structure's order.", "Spin–orbit coupling is left out, which can move the gradients at and beside Ir. In our tests it moved some heavy elements' by next to nothing, and Bi's in Bi₂Se₃ by over half."], "caution": "Some of these results are doubtful; see the notes after them.", "structure": {"cell": {"a": 9.407, "c": 2.92}, "sites": [["Mg", "4g", 0.175, 0.675, 0], ["Ir", "2c", 0, 0.5, 0.5], ["Ir", "8j", 0.0727, 0.213, 0.5], ["Ge", "2a", 0, 0, 0], ["B", "4g", 0.375, 0.875, 0]], "relaxed_in": "r²SCAN", "starting_structure": "a calculated one from the Materials Project"}, "values": {"sites": {"Mg": {"Vzz_1e21_V_per_m2": 0.83, "asymmetry": 0.15, "isotope": "25Mg", "quadrupole_coupling_size_MHz": 4.01, "highest_NQR_line_MHz": 1.2}, "Ir1": {"Vzz_1e21_V_per_m2": -8.97, "asymmetry": 0.17, "Vzz_axis": "at right angles to c", "isotope": "191Ir", "quadrupole_coupling_size_MHz": 177, "highest_NQR_line_MHz": 88.9}, "Ir2": {"Vzz_1e21_V_per_m2": -3.43, "asymmetry": 0.03, "Vzz_axis": "at right angles to c", "isotope": "191Ir", "quadrupole_coupling_size_MHz": 67.6, "highest_NQR_line_MHz": 33.8}, "Ge": {"Vzz_1e21_V_per_m2": 9.34, "asymmetry": 0.0, "isotope": "73Ge", "quadrupole_coupling_size_MHz": 44.2, "highest_NQR_line_MHz": 7.37}, "B": {"Vzz_1e21_V_per_m2": 0.23, "asymmetry": 0.46, "isotope": "11B", "quadrupole_coupling_size_MHz": 0.228, "highest_NQR_line_MHz": 0.118}}}, "ground_state": {"method": "r²SCAN", "program": "dft", "energy_above_hull_meV_per_atom": 0, "magnetic_order": "none"}, "notes_on_the_results": {"notes": ["At Ir1, a coarser mesh of k-points changes the gradient by 7%.", "At Ir2, a coarser mesh of k-points changes the gradient by 11%.", "By Löwdin's projections in the DFT code, Ir1's d orbitals hold 8.06 electrons, and dxy + dx²−y² − (dxz + dyz)/2 − dz² is +0.29, with z along the axis of Vzz; Ir2's d orbitals hold 8.14 electrons, and dxy + dx²−y² − (dxz + dyz)/2 − dz² is −0.01, with z along the axis of Vzz. These counts move charge from anions to cations, so they compare only between sites with like neighbours, and to about 0.03 electron. A positive imbalance makes Vzz more positive, but uneven p orbitals, which aren't counted, often outweigh it.", "The gradient at Ir1 and Ir2 is less sure than the known error says.", "At Mg, Ge and B, a coarser mesh of k-points may change the gradient by up to a quarter, or by 0.04 × 10²¹ V/m² where it is small."]}, "run_times": {"this_property": ["r²SCAN single point with electric field gradients (20 atoms, 700 k-points): 2.8 min on 4 vCPUs (Intel Xeon).", "r²SCAN single point with electric field gradients on a coarser k-mesh as a check (20 atoms, 352 k-points): 26 s on 4 vCPUs (Intel Xeon).", "r²SCAN single point (20 atoms, 352 k-points): 14 s on 16 vCPUs (AMD EPYC).", "Together these used 17 vCPU-minutes."]}}